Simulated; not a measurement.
{"formula": "La2Ni3PdSb4", "space_group": "P-4m2", "property": "orbital make-up of the electronic states", "method": {"name": "r²SCAN, with Löwdin's projections of the states", "program": "our DFT code", "known_error": "In our tests on 61 crystals, our DFT code and VASP agreed within 0.05 eV on a centre and 1 point on a share nine times in ten, but another choice of orbitals often changes a share by 10 to 60% of itself, and typically moves a centre by 0.1 eV, or by 0.3 for an early metal's d and 0.7 for a metal's p."}, "notes": ["Our DFT code projects the states on free atoms' orbitals, made orthogonal by Löwdin's method, and our own script averages over energy, so counts and shares are approximate.", "A shell's centre is the mean energy of the middle 80% of its filled states, over all its element's atoms, and its marks are the means around their 10% and 90% points. Its count includes its share of the bonds, so a formally empty shell has one too.", "Energies are from the Fermi level, and states are counted down to −12 eV, or −17 for La 5d, Sb 5s and Sb 5p. A shell may have gaps between its marks, so its centre is a mean and needn't be a level. Weight in a distant band can pull a mark far out, and the centre too.", "Densities of states are of both spins, and are converged to about 5%, except beside narrow peaks and in dips. Those at the Fermi level are averaged over about 0.1 eV, so beside a steep edge they take in its tail.", "The rest of the states lies in shells that aren't named, such as most elements' outer s, or in no orbital, as between the atoms. Most metals' empty p shells aren't projected on, so their neighbours' counts and shares take in part of that weight.", "The d shell of La is wide enough to take in part of the neighbours' states, so its weight in the filled states and at the Fermi level can be too high.", "The f shell of La is empty in the free atom, so its count is mixed in from other states, and its weight in the filled states and at the Fermi level depends much on the projection.", "These states are calculated without spin–orbit coupling, which would split Sb 5p."], "values": {"filled_shells": {"La 5d": {"electrons_per_atom": 2.3, "centre_eV": -2.74, "lower_mark_eV": null, "upper_mark_eV": -0.5}, "La 4f": {"electrons_per_atom": 0.2, "centre_eV": -1.76, "lower_mark_eV": -5.0, "upper_mark_eV": -0.2}, "Ni 3d": {"electrons_per_atom": 9.0, "centre_eV": -1.92, "lower_mark_eV": -3.4, "upper_mark_eV": -0.8}, "Pd 4d": {"electrons_per_atom": 9.3, "centre_eV": -3.47, "lower_mark_eV": -4.8, "upper_mark_eV": -1.7}, "Sb 5s": {"electrons_per_atom": 1.6, "centre_eV": -10.0, "lower_mark_eV": -11.5, "upper_mark_eV": -5.1}, "Sb 5p": {"electrons_per_atom": 3.5, "centre_eV": -3.68, "lower_mark_eV": -5.9, "upper_mark_eV": -1.0}}, "states_at_the_fermi_level_per_eV_per_atom": 0.39, "mean_states_per_eV_per_atom_in_ranges_from_the_fermi_level": {"−1.5 to 0 eV": 0.88, "−0.3 to 0 eV": 0.5, "0 to 0.3 eV": 0.38, "0 to 1.5 eV": 0.37}, "shares_at_the_fermi_level_percent": {"Ni 3d": 36, "Sb 5p": 27, "La 5d": 18, "Pd 4d": 6, "La 4f": 4, "Sb 5s": 3, "the rest": 5}, "states_at_the_fermi_level_per_eV_per_atom_of_its_element": {"La 5d": 0.35, "La 4f": 0.086, "Ni 3d": 0.46, "Pd 4d": 0.24, "Sb 5s": 0.026, "Sb 5p": 0.26}}, "structure": {"cell": {"a": 4.561, "c": 10.041}, "sites": [["La", "2g", 0, 0.5, 0.2446], ["Ni", "1a", 0, 0, 0], ["Ni", "2g", 0, 0.5, 0.6152], ["Pd", "1b", 0.5, 0.5, 0], ["Sb", "1c", 0.5, 0.5, 0.5], ["Sb", "1d", 0, 0, 0.5], ["Sb", "2g", 0, 0.5, 0.8661]], "relaxed_in": "r²SCAN", "starting_structure": "a calculated one from the Alexandria database"}, "ground_state": {"method": "r²SCAN", "program": "our DFT code", "energy_above_hull_meV_per_atom": 11, "magnetic_order": "none"}, "notes_on_the_results": {"notes": ["Part of La 5d lies far down, among the s bands, which pull its lower mark down to −8.2 eV, so that isn't given as a value.", "Within 1.5 eV of the Fermi level the density of states, per eV and atom and averaged over about 0.1 eV, is highest (1.87) at −1.45 eV. It stays above half of that from −2.48 to −1.27 eV, which reaches beyond those 1.5 eV. Within 1.5 eV of the Fermi level it is lowest (0.28) at +0.95 eV."]}, "run_times": {"this_property": ["Our DFT code, r²SCAN single point with density of states (10 atoms, 256 k-points, 1,575-point k-mesh for the density of states): 44 s on 16 vCPUs (AMD EPYC)."]}}